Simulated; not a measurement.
{"formula": "Ta8Nb21", "space_group": "I4/m", "property": "relaxed structure and formation energy", "method": {"name": "r²SCAN", "program": "dft", "known_error": "On alloys and other crystals with few anions or none in our tests, it missed measured formation enthalpies by 0.05 eV per atom and volumes by 1.5% on average. Its competing phases and elements may have used any of our builds. Put on one zero, their energies agreed within 0.13 meV per atom in nine of ten, but about one magnetic run in fifty ended in another state."}, "notes": ["A learned potential took the relaxation's first steps, and DFT finished it. No distortion of lower symmetry was looked for, except any that an order of spins or orbitals brings, so the crystal may be unstable against one.", "The values with spin–orbit coupling rest on a further run, with no atom moved. All the others leave it out.", "The hull is built from a list of measured and predicted phases of these elements, in the same method. Most of those were relaxed by a learned potential and then loosely by DFT, which in a few left the potential's cell as it was.", "In our tests the cohesive energies of 22 transition metals missed by 0.4 eV per atom on average, and a compound carries its elements' errors in proportion.", "The states at the Fermi level are averaged over about 0.1 eV.", "A label such as Ta1 counts that element's sites, in the structure's order.", "The formation energy is relative to bcc Ta and bcc Nb.", "Our list of phases has no other structure of this formula, so none was compared."], "structure": {"cell": {"a": 17.813, "c": 3.295}, "sites": [["Ta", "8h", 0.104, 0.241, 0], ["Ta", "8h", 0.3804, 0.5517, 0], ["Nb", "2a", 0, 0, 0], ["Nb", "8h", 0.0348, 0.4133, 0], ["Nb", "8h", 0.0688, 0.8266, 0], ["Nb", "8h", 0.1372, 0.6554, 0], ["Nb", "8h", 0.2074, 0.4838, 0], ["Nb", "8h", 0.2753, 0.3104, 0]], "relaxed_in": "r²SCAN", "before_relaxation": {"source": "a guess, made by putting other elements into another crystal's structure, and relaxing or resizing it with learned potentials", "space_group": "I4/m", "cell": {"a": 17.875, "c": 3.308}, "sites": [["Ta", "8h", 0.1045, 0.2413, 0], ["Ta", "8h", 0.3806, 0.5517, 0], ["Nb", "2a", 0, 0, 0], ["Nb", "8h", 0.0353, 0.413, 0], ["Nb", "8h", 0.0685, 0.8272, 0], ["Nb", "8h", 0.1368, 0.6552, 0], ["Nb", "8h", 0.2074, 0.4847, 0], ["Nb", "8h", 0.2748, 0.3103, 0]]}}, "values": {"formation_energy_eV_per_atom": -0.002, "energy_above_hull_meV_per_atom": 2, "cohesive_energy_eV_per_atom": 6.85, "band_gap_eV": 0.0, "states_at_fermi_level_per_eV_per_atom": 1.35, "unenhanced_sommerfeld_coefficient_mJ_per_K2_per_mol_of_atoms": 3.18, "density_g_per_cm3": 10.8, "volume_Å3_per_atom": 18.02, "magnetic_order": "none", "formation_energy_with_spin_orbit_eV_per_atom": -0.004, "band_gap_with_spin_orbit_eV": 0.0, "states_at_fermi_level_with_spin_orbit_per_eV_per_atom": 1.35, "dimensions_of_bonding": 3, "is_polar": false, "nearest_neighbours_Å": {"Nb–Nb": 2.85, "Ta–Nb": 2.85}, "neighbours": {"Ta1": "10 Nb (6 at 2.85 to 2.87 and 4 at 3.29 to 3.31 Å) and 4 Ta (2 at 2.87 and 2 at 3.29 Å)", "Ta2": "8 Nb (6 at 2.85 to 2.87 and 2 at 3.31 to 3.32 Å) and 6 Ta (2 at 2.87, 2 at 3.28 and 2 at 3.29 Å)", "Nb1": "8 Ta at 2.85 Å and 6 Nb (2 at 3.29 and 4 at 3.32 Å)", "Nb2": "13 Nb (8 at 2.85 to 2.87 and 5 at 3.29 to 3.33 Å) and 1 Ta at 3.31 Å", "Nb3": "8 Nb (4 at 2.85 to 2.86 and 4 at 3.28 to 3.32 Å) and 6 Ta (4 at 2.87 and 2 at 3.31 Å)", "Nb4": "12 Nb (6 at 2.85 to 2.87 and 6 at 3.28 to 3.32 Å) and 2 Ta at 2.87 Å", "Nb5": "11 Nb (6 at 2.85 to 2.87 and 5 at 3.29 to 3.32 Å) and 3 Ta (2 at 2.85 and 1 at 3.31 Å)", "Nb6": "10 Nb (6 at 2.85 to 2.86 and 4 at 3.29 to 3.32 Å) and 4 Ta (2 at 2.86, 1 at 3.29 and 1 at 3.32 Å)"}, "lowest_mixture_of_other_formulas": [{"formula": "Ta3Nb13", "space_group": "Amm2", "share_of_atoms": 0.584, "formation_energy_eV_per_atom": -0.003, "structure_is_from": "Alexandria"}, {"formula": "Ta2Nb3", "space_group": "C2/m", "share_of_atoms": 0.416, "formation_energy_eV_per_atom": -0.005, "structure_is_by_analogy": true}], "energy_above_that_mixture_meV_per_atom": 2}, "notes_on_the_results": {"notes": ["The relaxed crystal is itself among the listed phases, one built by analogy with a form of Nb₂₁S₈.", "No lower state came from starting with parallel or opposed spins."]}, "run_times": {"relaxation_and_ground_state": ["The learned potential PET-MAD, first guess at the structure, which DFT may not use (29 atoms): 11 s on 4 vCPUs (AMD EPYC).", "r²SCAN single point (29 atoms, 20 k-points, spin-polarised): 83 s on 4 vCPUs (Intel Xeon).", "r²SCAN single point, 25 runs: from 8 s (29 atoms, 96 k-points, light settings) to 2.3 min (29 atoms, 96 k-points, spin-polarised, light settings) on 16 vCPUs, summing to 19 min.", "r²SCAN relaxation, 2 runs (29 atoms): 44 s (96 k-points, 5 steps) and 53 s (160 k-points, 4 steps) on 16 vCPUs (Intel Xeon).", "r²SCAN single point with band energies (29 atoms, 96 k-points, bands at 100 k-points): 77 s on 16 vCPUs (Intel Xeon).", "r²SCAN single point with density of states (29 atoms, 40 k-points, 320-point k-mesh for the density of states): 41 s on 16 vCPUs (Intel Xeon).", "r²SCAN+SOC single point with density of states (29 atoms, 40 k-points, 320-point k-mesh for the density of states): 78 s on 16 vCPUs (Intel Xeon).", "Together these used 6.5 vCPU-hours."]}}